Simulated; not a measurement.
{"formula": "V2CoPt", "space_group": "P4/mmm", "property": "magnetic moments under pressure", "method": {"name": "r²SCAN, from cells of slightly less and more volume with the shape and atoms relaxed, at 0 K", "program": "dft", "known_error": "In our tests of r²SCAN on three strongly magnetic metals, the net moment's fall with pressure was within 12% of the measured one in two of them, but three times too small in YFe₂, and in 29 crystals whose d ln m/d ln V was 1 or more, another meta-GGA found no magnetic order in half, and typically differed by a factor of two in the rest."}, "notes": ["The values leave out spin–orbit coupling.", "The remaining notes are on the crystal's structure and ground state.", "r²SCAN puts the magnetic metals Cr, Fe and Co too low in energy beside many of their compounds, so one that has been made can seem unstable, most of all where that element is among its competing phases.", "r²SCAN can give a metal moments that are too large, or that the real one lacks, and can choose the wrong order."], "caution": "Some of these results are doubtful; see the notes after them.", "values": {"log_moment_slope_with_log_volume": 3.3, "hydrostatic_bulk_modulus_GPa": 228}, "structure": {"cell": {"a": 3.72, "c": 3.724}, "sites": [["V", "2e", 0, 0.5, 0.5], ["Co", "1a", 0, 0, 0], ["Pt", "1c", 0.5, 0.5, 0]], "relaxed_in": "r²SCAN", "starting_structure": "a calculated one, made by putting other elements into a structure from the Materials Project or the Crystallography Open Database and relaxing it with the learned potential PET-OMat"}, "ground_state": {"method": "r²SCAN", "program": "dft", "energy_above_hull_meV_per_atom": 63, "magnetic_order": "antiferromagnetic"}, "notes_on_the_results": {"notes": ["With 2% less and more volume (steps of 0.02 in ln V), and the shape and atoms relaxed, in the same magnetic order, the pressure changes by +4.78 and −4.34 GPa, which is a bulk modulus of 228 GPa. Each 1% of volume changes a by 0.36% and c by 0.27%.", "The integral of the spin density's size, which is 0.38 μB per atom, changes by −6.74% when squeezed and by +6.48% when stretched, so d ln m/d ln V is 3.30.", "Its elastic constants didn't settle whether the structure is mechanically stable, and these results are for it with its symmetry kept."]}, "run_times": {"this_property": ["r²SCAN relaxation in a fixed cell, 7 runs (8 atoms, 968 k-points, spin-polarised, 1 step): 8 to 21 s each on 16 vCPUs, summing to 1.7 min."]}}